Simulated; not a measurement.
{"formula": "C9H17NO6", "space_group": "P2_1", "property": "vacancy", "of": {"defect": "N vacancy", "charge": 0}, "method": {"name": "r²SCAN+rVV10 supercell, relaxed in a fixed cell", "program": "dft", "known_error": "In 25 pure metals the vacancy's energy was 0.3 eV from the measured one on average and up to 1.1 eV off, and five vacancies other than O's in compounds with a gap were 0.2 to 1.1 eV too low; no alloy or metallic compound was checked, and of magnetic compounds only two oxides, whose O vacancies were 0.3 and 0.9 eV too high."}, "notes": ["It is in a supercell of 198 atoms that repeats every 8.7 Å.", "In the compound the chemical potential of N is at most its element's, and wherever it is lower, the vacancy costs less by as much.", "Only the neutral defect was calculated, though in a crystal with a gap a charged one may cost less.", "The remaining notes are on the crystal's structure and ground state.", "The gap in r²SCAN+rVV10 is typically 20 to 30% too narrow, by our tests."], "structure": {"cell": {"a": 4.753, "b": 16.596, "c": 6.528, "beta": 100.17}, "sites": [["C", "2a", -0.0043, 0, 0.2724], ["C", "2a", 0.0178, 0.7551, 0.1664], ["C", "2a", 0.0573, 0.1655, 0.8216], ["C", "2a", 0.1327, 0.9499, 0.6321], ["C", "2a", 0.1987, 0.2051, 0.1763], ["C", "2a", 0.2927, 0.1525, 1.0103], ["C", "2a", 0.2481, 0.9758, 0.4371], ["C", "2a", 0.3817, 0.9345, 0.8086], ["C", "2a", 0.4237, 0.2219, 0.3662], ["H", "2a", 0.0079, 0.1789, 0.2217], ["H", "2a", 0.0471, 0.8136, 0.8837], ["H", "2a", 0.0157, 1.0018, 0.6791], ["H", "2a", 0.0774, 0.2933, 0.7284], ["H", "2a", 0.1276, 0.628, 0.1647], ["H", "2a", 0.1218, 0.1506, 0.6741], ["H", "2a", 0.2319, 0.3979, 0.4794], ["H", "2a", 0.3229, 0.0899, 0.0583], ["H", "2a", 0.2465, 0.7671, 0.1961], ["H", "2a", 0.2765, 0.318, 0.0553], ["H", "2a", 0.2168, 0.4747, 1.0115], ["H", "2a", 0.3376, 0.2575, 0.4811], ["H", "2a", 0.38, 0.9093, 0.2231], ["H", "2a", 0.3805, 0.0296, 0.4763], ["H", "2a", 0.4996, 0.1738, 0.9798], ["H", "2a", 0.395, 0.7548, 0.6746], ["H", "2a", 0.4973, 0.6646, 0.5642], ["O", "2a", 0.0276, 0.4576, 0.8978], ["O", "2a", 0.0444, 0.3815, 0.4025], ["O", "2a", 0.1635, 0.5544, 0.6945], ["O", "2a", 0.3943, 0.8706, 0.9129], ["O", "2a", 0.4158, 0.9127, 0.3743], ["O", "2a", 0.4371, 0.491, 0.1621], ["N", "2a", 0.1015, 0.2805, 0.0537]], "relaxed_in": "r²SCAN+rVV10", "starting_structure": "a measured one from the Crystallography Open Database"}, "values": {"formation_energy_with_its_atom_put_in_its_element_eV": 2.93, "the_same_with_no_atom_moved_eV": 8.72, "element_as": "N₂ molecules", "change_of_net_moment_muB": 1.0}, "ground_state": {"method": "r²SCAN+rVV10", "program": "dft", "energy_above_hull_meV_per_atom": 132, "magnetic_order": "none"}, "notes_on_the_results": {"notes": ["Relaxing moves the nearest atoms: 2 H by between 0.11 Å inwards and 0.49 Å outwards. That counts only the distance from the site, and the whole move is up to 1.65 Å. The distances that shorten by 0.4 Å or more, to under 3.6 Å, are 2 C–H from 2.10 to 1.09 Å, 1 C–H from 2.58 to 2.15 Å, 1 C–H from 2.77 to 2.16 Å, 1 C–H from 3.21 to 2.18 Å, 2 C–H from 3.10 to 2.67 Å, 1 H–H from 2.72 to 1.75 Å and 48 more, which may include new bonds. Further out, 2 H move by 0.6 to 1.4 Å.", "The crystal's gap in r²SCAN+rVV10 is 5.18 eV, and the vacancy leaves 2.0 empty states in it, about 4.8 eV above the valence band, and 1.0 empty states about 0.2 eV above the valence band. Further empty levels lie down to about 0.1 eV under the conduction band, and its filled levels lie in the valence band or near it, so any electrons that it frees lie that low, which doesn't rule out a deep donor.", "A learned potential (PET-OMat) gave DFT its first guess. It also pushed the atoms around this vacancy to look for other minima, and the lowest that it reached in that way led DFT to a higher form. DFT also started from the undistorted crystal, and that gave the form that counts. Also relaxed: the same site from a pushed guess, 0.05 eV higher (its largest move is H's 1.80 Å and its shortest new contact is C–H at 1.09 Å).", "The remaining notes are on the crystal's structure and ground state.", "Its volume ends 7% smaller than in the measured structure from which it began. The calculation leaves out thermal and zero-point expansion."]}, "run_times": {"this_property": ["Choice of a supercell: 2 s on 16 vCPUs (AMD EPYC).", "The learned potential PET-OMat, relaxations of a supercell with a vacancy (197 atoms, 1 defect position): 12 min on 16 vCPUs (AMD EPYC).", "r²SCAN+rVV10 relaxation in a fixed cell, 5 runs (4 k-points): from 47 s (198 atoms, 10 steps) to 4.1 min (197 atoms, spin-polarised, 21 steps) on 16 vCPUs (AMD EPYC), summing to 9.3 min.", "r²SCAN+rVV10 single point, 10 runs: from 9 s (66 atoms, 12 k-points) to 1.8 min (197 atoms, 12 k-points, spin-polarised) on 16 vCPUs (AMD EPYC), summing to 7.4 min.", "Together these used 7.6 vCPU-hours.", "Its runs, timed or not, include those on the perfect crystal, but not any shared ones behind its element's energy."]}}